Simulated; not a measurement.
{"formula": "K3CeSc3Se8", "space_group": "R-3m", "property": "orbital make-up of the electronic states", "method": {"name": "r²SCAN+rVV10, with Löwdin's projections of the states", "program": "our DFT code", "known_error": "In our tests on 61 crystals, our DFT code and VASP agreed within 0.05 eV on a centre and 1 point on a share nine times in ten, but another choice of orbitals often changes a share by 10 to 60% of itself, and typically moves a centre by 0.1 eV, or by 0.3 for an early metal's d and 0.7 for a metal's p."}, "notes": ["Our DFT code projects the states on free atoms' orbitals, made orthogonal by Löwdin's method, and our own script averages over energy, so counts and shares are approximate.", "A shell's centre is the mean energy of the middle 80% of its filled states, over all its element's atoms, and its marks are the means around their 10% and 90% points. Its count includes its share of the bonds, so a formally empty shell has one too.", "Energies are from the valence-band top, and states are counted down to −12 eV, or −17 for K 3p, Ce 5d, Sc 3d and Se 4p. A shell may have gaps between its marks, so its centre is a mean and needn't be a level. Weight in a distant band can pull a mark far out, and the centre too.", "The shares of the highest filled and the lowest empty state are means over any states that are degenerate with them. Those within 0.3 eV can differ, since a flatter band nearby can outweigh that state.", "The rest of the states lies in shells that aren't named, such as most elements' outer s, or in no orbital, as between the atoms. Most metals' empty p shells aren't projected on, so their neighbours' counts and shares take in part of that weight.", "The d shells of Ce and Sc are wide enough to take in part of the neighbours' states, so their weight in the filled states can be too high.", "These states are calculated without spin–orbit coupling, which would split Ce 4f and Se 4p.", "The remaining notes are on the crystal's structure and ground state.", "r²SCAN leaves the 4f electron of trivalent Ce at the Fermi level, which can make an insulator a metal. A partly filled 4f shell has several states in r²SCAN, and a calculation can end in one that is up to 0.1 eV per atom above the lowest."], "caution": "The crystal's structure or ground state is in some doubt; see the notes after the results.", "structure": {"cell": {"a": 7.977, "c": 22.775}, "sites": [["K", "9d", 0.5, 0, 0.5], ["Ce", "3a", 0, 0, 0], ["Sc", "9e", 0.5, 0, 0], ["Se", "6c", 0, 0, 0.268], ["Se", "18h", 0.1597, 0.8403, 0.5997]], "relaxed_in": "r²SCAN+rVV10", "starting_structure": "a calculated one from the Alexandria database"}, "values": {"filled_shells": {"K 3p": {"electrons_per_atom": 6.0, "centre_eV": -13.32, "lower_mark_eV": -13.5, "upper_mark_eV": -13.1}, "Ce 5d": {"electrons_per_atom": 2.2, "centre_eV": null, "lower_mark_eV": null, "upper_mark_eV": -1.1}, "Ce 4f": {"electrons_per_atom": 1.0, "centre_eV": -0.65, "lower_mark_eV": -1.8, "upper_mark_eV": -0.2}, "Sc 3d": {"electrons_per_atom": 1.6, "centre_eV": null, "lower_mark_eV": null, "upper_mark_eV": -1.0}, "Se 4p": {"electrons_per_atom": 4.8, "centre_eV": -1.68, "lower_mark_eV": -2.9, "upper_mark_eV": -0.6}}, "shares_within_0.3_eV_of_the_valence_band_top_percent": {"Se 4p": 78, "Ce 4f": 17, "Sc 3d": 2, "Ce 5d": 1, "the rest": 2}, "shares_within_0.3_eV_of_the_conduction_band_bottom_percent": {"Ce 4f": 95, "Sc 3d": 2, "Se 4p": 2, "the rest": 1}, "shares_of_the_highest_filled_state_percent": {"Se 4p": 78, "Ce 4f": 21, "the rest": 1}, "shares_of_the_lowest_empty_state_percent": {"Ce 4f": 98, "Sc 3d": 1}}, "ground_state": {"method": "r²SCAN+rVV10", "program": "our DFT code", "energy_above_hull_meV_per_atom": 27, "magnetic_order": "none"}, "notes_on_the_results": {"notes": ["Part of Ce 5d lies far down, among the s bands, which pull its lower mark down to −11.7 eV, and can pull its centre too, which comes out at −3.09 eV, so neither is given as a value.", "Part of Sc 3d lies far down, among the s bands, which pull its lower mark down to −7.5 eV, and can pull its centre too, which comes out at −1.93 eV, so neither is given as a value.", "The highest energy at which K 3p holds most of the states is −13.17 eV, and the next band begins 0.65 eV above that.", "The remaining notes are on the crystal's structure and ground state.", "At its size, the gap in r²SCAN+rVV10 is typically 20 to 40% too narrow, by our tests, and can be under half the real one.", "Its Ce comes out tetravalent, with no moment, which is doubtful in a compound without N, O, F or Cl: in our tests Ce was trivalent in all 30 such compounds that had a gap and a measured structure, though most of their formulas ask for that. So the real crystal, if it exists, may have moments on Ce, and then a narrower gap or none, whatever the method's usual error."]}, "run_times": {"this_property": ["Our DFT code, r²SCAN+rVV10 single point with density of states (15 atoms, 4×4×4 k-mesh, 9×9×9 k-mesh for the density of states): 56 s on 16 vCPUs (Intel Xeon)."]}}